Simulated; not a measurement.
{"formula": "TaFeAs", "space_group": "F-43m", "property": "Bader charges", "method": {"name": "r²SCAN, with Bader's analysis of the density", "program": "our DFT code", "known_error": "In our tests on over 100 crystals, our DFT code's and VASP's mean charges of an element differed by 0.01 e in the median, and by about 0.3 e at most, in perchlorates, where our DFT code's match a calculation with all the electrons."}, "notes": ["A Bader charge is not an oxidation state: in a salt it's usually smaller, and in an alloy it also counts how the atoms share the space.", "Our own script averages the atoms' charges, and gives any maximum of the density on a bond between two like atoms of a non-metal or metalloid to those atoms.", "The values leave out spin–orbit coupling.", "The remaining notes are on the crystal's structure and ground state.", "r²SCAN puts the magnetic metals Cr, Fe and Co too low in energy beside many of their compounds, so one that has been made can seem unstable, most of all where that element is among its competing phases.", "The gap in r²SCAN is typically 20 to 30% too narrow, by our tests."], "structure": {"cell": {"a": 5.658}, "sites": [["Ta", "4a", 0, 0, 0], ["Fe", "4c", 0.25, 0.25, 0.25], ["As", "4b", 0.5, 0.5, 0.5]], "relaxed_in": "r²SCAN", "starting_structure": "a calculated one from the Alexandria database"}, "values": {"mean_charges_e": {"Ta": 1.3, "Fe": -0.54, "As": -0.76}, "mean_basin_volumes_Å3": {"Ta": 14.3, "Fe": 12.5, "As": 18.5}}, "ground_state": {"method": "r²SCAN", "program": "our DFT code", "energy_above_hull_meV_per_atom": 53, "magnetic_order": "none"}, "run_times": {"this_property": ["Our DFT code, r²SCAN single point with Bader charges (3 atoms, 9×9×9 k-mesh): 8 s on 4 vCPUs (AMD EPYC)."]}}